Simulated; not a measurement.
{"formula": "YbNi5", "space_group": "P6/mmm", "property": "magnetic ground state among collinear orders", "method": {"name": "r²SCAN", "program": "dft", "known_error": "On compounds of Ce, Yb and the actinides in our tests, it told rightly whether a magnet has a net moment or is an antiferromagnet in 29 of 41, and gave moments to 30 of 43 that have no magnetic order."}, "notes": ["The moments are spins alone, and a site's is that within a sphere whose radius is about 0.4 of its atom's shortest bond.", "A label such as Ni1 counts that element's sites, in the structure's order.", "The values with spin–orbit coupling rest on a further run, with no atom moved and the spins started along c. All the others leave it out.", "Moments that are too large can reverse the polarisation's sign, as they do in iron.", "r²SCAN binds trivalent Yb too weakly, by about 0.6 eV for each Yb atom beyond its usual error, and divalent YbCl₂ by 0.4, in our tests against measurement. It also puts Yb's filled 4f levels too high, which narrows the gap of a compound of divalent Yb or closes it.", "In our tests r²SCAN made most magnetic metals' net moments too large, a few by over half. A weak moment can be several times too large, and even a large one may not be real."], "caution": "Some of these results are doubtful; see the notes after them.", "values": {"magnetic_order": "ferromagnetic", "kind_of_order_is_decided_in_this_method": false, "net_moment_μB_per_formula_unit": 2.77, "magnetisation_T": 0.41, "site_moments_μB": {"Yb": 0.4, "Ni1": 0.51, "Ni2": 0.58}, "spin_polarisation_at_fermi_level_percent": -79, "with_spin_orbit": {"sizes_of_spin_moments_μB": {"Yb": 0.32, "Ni": 0.54}, "net_spin_moment_μB_per_formula_unit": 2.64}, "without_it_on_the_same_k_points": {"sizes_of_spin_moments_μB": {"Yb": 0.4, "Ni": 0.55}, "net_spin_moment_μB_per_formula_unit": 2.79}, "list_of_orders": [{"order": "parallel spins", "energy_meV_per_magnetic_atom": -4.0}, {"order": "spins opposed in none of the Ni1–Ni2 pairs at 2.40 Å, none of the Ni1–Ni1 pairs at 2.79 Å, none of the Ni2–Ni2 pairs at 3.90 Å, all of the Yb–Yb pairs at 3.90 Å and half of the Ni1–Yb pairs at 2.79 Å", "energy_meV_per_magnetic_atom": 2.6}, {"order": "Ni opposed to Yb (spins opposed in none of the Ni1–Ni2 pairs at 2.40 Å, none of the Ni1–Ni1 pairs at 2.79 Å, none of the Ni2–Ni2 pairs at 3.90 Å, none of the Yb–Yb pairs at 3.90 Å and all of the Ni1–Yb pairs at 2.79 Å)", "energy_meV_per_magnetic_atom": 7.7}]}, "measured": ["The measured magnetic order of its Yb atoms is ferromagnetic, from magnetic susceptibility and magnetisation, at low temperature (Hodges et al., The European Physical Journal B, 2007).", "A real order can be non-collinear, or repeat over a longer distance than any of the few arrangements that are calculated.", "Measured: saturation moment per atom 0.6 μB (CaCu5 type, along c, saturation moment per rare earth ion, Ni non-magnetic)."], "structure": {"cell": {"a": 4.832, "c": 3.899}, "sites": [["Yb", "1a", 0, 0, 0], ["Ni", "2c", "1/3", "2/3", 0], ["Ni", "3g", 0.5, 0, 0.5]], "relaxed_in": "r²SCAN", "starting_structure": "a measured one from the Crystallography Open Database"}, "ground_state": {"method": "r²SCAN", "program": "dft", "energy_above_hull_meV_per_atom": 0}, "notes_on_the_results": {"notes": ["By their coarse meshes of k-points, the list's energies can be several meV off.", "The polarisation is averaged over about 0.1 eV, and is negative since it favours the minority spin.", "The magnetic order is undecided, since the lowest states are too close to rank with confidence. One of them has a net moment of 2.3 μB per formula unit, and the values are for another.", "This is the lowest state found from 13 collinear starts. The list's distances and energies, per Yb or Ni atom, are from rougher runs with fewer k-points, on the structure relaxed from parallel spins. With the full k-points, and relaxed only where that promised a gain, the best other state lies 2.4 meV per Yb or Ni atom higher. The list leaves out further states, from +25 up.", "Spin–orbit coupling takes the ground state's density of states at the Fermi level from 1.52 to 1.94 per eV per atom. So large a change may come from a sharp peak, and is then unreliable."]}}